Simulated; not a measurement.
{"title": "On fluorinated monoclinic HfO₂(-111), with 18.3 F per nm², one Hf atom takes 2 CH₃COO in exchange for the surface's halide", "sort": "ligand exchange", "process": "A model of a step in thermal atomic layer etching. Materials and reagents are varied systematically, so this pair needn't be a known or workable etch.", "surface": "fluorinated monoclinic HfO₂(-111), with 18.3 F per nm². The reacting atom is one of the top Hf atoms, chosen for its bonds to F. As prepared it has 5 F and 3 O as neighbours, of which 1 F is terminal. But the starting surface here is a rebuilt form that a search found, 1.19 eV below the prepared one in r²SCAN+rVV10, in which the Hf atom has already come out onto the surface, 6.3 Å from its site, and has 6 F as neighbours. An O and an F have also traded sites 8 Å from that atom, which gives 0.2 eV of that gain.", "notation": "Each energy is that of its equation's right side less the left, so it's negative where energy is released. What isn't in square brackets is a gas.", "series": [{"series": "On fluorides and fluorinated surfaces, a metal atom takes 2 CH₃COO in exchange for the surface's halide", "what_changes": "the surface", "here": "fluorinated monoclinic HfO₂(-111), with 18.3 F per nm²"}, {"series": "On fluorinated monoclinic HfO₂(-111), with 18.3 F per nm², one Hf atom takes 2 of an anionic ligand in exchange for the surface's halide", "what_changes": "the ligand", "here": "CH₃COO"}, {"series": "On fluorinated monoclinic HfO₂(-111), with 18.3 F per nm², one Hf atom takes one CH₃COO after another", "what_changes": "their number", "here": 2}], "method": {"slab": "The slab was cut from the bulk crystal, with 3 trilayers, of which the lowest is held. Some of the top layer's O were each exchanged for two F, at places that were sought with the learned potential PET-MAD and ranked in r²SCAN+rVV10. That layer is an oxyfluoride, with about a quarter of the F below the surface. Its back has the same ending, which is held too. For this record DFT relaxed all but the 48 held atoms of the slab's 132 (Hf₃₆O₄₈F₄₈), in a periodic cell of 11.87 by 12.09 Å at 114° (1.31 nm²) that is 30 Å high.", "dft": "Plane-wave PAW DFT in our DFT code, with a cutoff of 570 eV (around which the plane waves fade out), the Γ point alone, Gaussian smearing of 0.02 eV and a dipole correction. Each gas is one molecule in a box, at the same cutoff. Structures were converged on r²SCAN+rVV10's own forces, to 0.03 eV/Å unless a doubt says otherwise, by our optimiser, in which a learned potential only chooses the next point. Each energy is then a single point with a search for lower electronic states, magnetic ones included. The values in HSE06-D3(BJ), rev-vdW-DF2, RPBE and ωB97M-V are such single points on r²SCAN+rVV10's structures, and not those methods' own minima or saddles. RPBE has no dispersion term, so can put a state that dispersion binds, as it does a large adsorbed molecule, far too high.", "search": "Each changed surface was searched with the potential PET-MAD-S 1.6, learned from r²SCAN without spin, with D3(BJ) added, in 432 to 816 relaxations from random starts, short hot dynamics, ligands placed anew and hops of anions. Only forms in which every ligand is whole and bonded to the reacting atom, and no other metal atom has moved by over 1.6 Å, were counted. Those counts include a deeper search, from new starts and with more moves of anions, for the starting surface, the surface with 1 CH₃COO on its Hf atom and 1 F fewer, the surface with 2 CH₃COO on its Hf atom and 2 F fewer and the surface without its Hf atom and 4 F. The prepared surface stays the start unless DFT puts another form over 0.1 eV lower. For the surface with 1 CH₃COO on its Hf atom and 1 F fewer, DFT also relaxed a form that was found from another start, or on the matching slab of Zr. For the surface with 2 CH₃COO on its Hf atom and 2 F fewer, DFT also relaxed a form that was found from another start, or on the matching slab of Zr. A further search began from a form of the state before that DFT had relaxed. More starts were then made from these states' forms and their relatives' (with other ligands, or more or fewer, on this slab or a like one), and most were first relaxed and ranked with a second learned potential. Such a start led DFT to the given form of [the starting surface], [the surface with 1 CH₃COO on its Hf atom and 1 F fewer], [the surface with 2 CH₃COO on its Hf atom and 2 F fewer] and [the surface without its Hf atom and 4 F]. This record's counts and times leave out that ranking, and the starts that weren't kept. Molecules' shapes and spins were searched with the learned potential OrbMol-v2. DFT relaxed the lowest one or few of each, and its own lowest is given. A lower form may exist."}, "known_errors": ["This sort missed our check against the temperatures at which chlorosilanes and TiCl₄ begin to etch fluoride powders, which tests only an order. Over 17 cases, the energy of an atom's whole removal from one flat face in r²SCAN+rVV10 put 28 of 38 like pairs (74%) in the measured order, where the mark was 75% and chance gives 50%. Those cases rest on seven slabs, and no other ligand or sort of surface was tested.", "A search with twice the effort and another seed led DFT to a form of one of the changed surfaces over 0.1 eV lower in 11 of 46 repeated cases (by up to 1.33 eV). Those repeats were made without any deeper search. On halides, slabs with 1.5 to 2.1 times the atoms changed 12 cases' energies by 0.076 eV on average (2.1% of their mean size), and by at most 0.22. VASP, on the same structures and where it found the same total moments, changed 26 cases' energies by 0.035 eV on average (1.3% of their mean size), and by at most 0.18. A finer k-mesh changed 24 cases' energies by 0.007 eV on average (0.2% of their mean size), and by at most 0.08.", "With two or more ligands on the atom, one search alone can miss a far lower form. ", "Molecules and crystals passed our check of the changes between like cases, against measured or tabulated enthalpies, which include the vibrations that these energies lack. r²SCAN+rVV10's mean errors, with their shares of the enthalpies' mean size, were 0.17 eV (5%) for 19 sublimations of halides, 0.10 eV (9%) for 13 gaseous dimers and adducts, 0.31 eV (33%) for 9 gas reactions that each exchange two to four F for Cl (half of it from InF₃ alone) and 0.33 eV (35%) for 4 reactions that form gaseous acetylacetonates. In the first two groups its values mostly lie above the enthalpies. On r²SCAN+rVV10's structures the four shares were 4, 8, 50 and 52% in HSE06-D3(BJ); 11, 10, 39 and 46% in rev-vdW-DF2; 43, 42, 41 and 53% in RPBE; 4, 5, 35 and 24% in ωB97M-V.", "Energies are electronic ones, extrapolated to no smearing, with no zero-point, thermal or entropy terms and no spin–orbit coupling. They hold for this slab and coverage, and the slab's size wasn't varied for this case.", "These are differences between minima. No barrier was calculated, nor any decomposition of the ligands, and each gas is the one written molecule, though some would condense or form larger ones."], "doubts": ["Some of these results are doubtful; see the notes after them."], "values": [{"quantity": "energy to take up the last ligand from its acid", "definition": "[the surface with 1 CH₃COO on its Hf atom and 1 F fewer] + CH₃COOH → [the surface with 2 CH₃COO on its Hf atom and 2 F fewer] + HF", "eV": {"r²SCAN+rVV10": -0.42, "HSE06-D3(BJ)": -0.53, "rev-vdW-DF2": -0.3, "RPBE": 0.16, "ωB97M-V": -0.42}, "agreement": "The 4 methods with dispersion agree on the sign, and span 0.23 eV, or 55% of r²SCAN+rVV10's value. RPBE, without dispersion, has the opposite sign to r²SCAN+rVV10."}, {"quantity": "energy for the atom to leave with its ligands", "definition": "[the surface with 2 CH₃COO on its Hf atom and 2 F fewer] → [the surface without its Hf atom and 4 F] + HfF₂(CH₃COO)₂", "eV": {"r²SCAN+rVV10": 3.99, "HSE06-D3(BJ)": 3.89, "rev-vdW-DF2": 3.11, "ωB97M-V": 4.08}}, {"quantity": "energy for the atom to leave as its plain halide", "definition": "[the starting surface] → [the surface without its Hf atom and 4 F] + HfF₄", "eV": {"r²SCAN+rVV10": 2.78, "HSE06-D3(BJ)": 2.59, "rev-vdW-DF2": 2.19, "RPBE": 1.03, "ωB97M-V": 2.87}, "agreement": "The 4 methods with dispersion agree on the sign, and span 0.68 eV, or 24% of r²SCAN+rVV10's value. RPBE, without dispersion, has the same sign as r²SCAN+rVV10."}, {"quantity": "energy of the whole removal from this site", "definition": "[the starting surface] + 2 CH₃COOH → [the surface without its Hf atom and 4 F] + HfF₂(CH₃COO)₂ + 2 HF", "eV": {"r²SCAN+rVV10": 2.85, "HSE06-D3(BJ)": 2.69, "rev-vdW-DF2": 2.41, "RPBE": 1.62, "ωB97M-V": 2.87}, "agreement": "The 4 methods with dispersion agree on the sign, and span 0.46 eV, or 16% of r²SCAN+rVV10's value. RPBE, without dispersion, has the same sign as r²SCAN+rVV10."}], "notes": ["With 1 CH₃COO, 1 of the surface's own O has changed site. That state's energy includes this, on which the methods can differ much.", "With 1 CH₃COO, the Hf atom has moved 6.6 Å from its place in the rebuilt surface.", "With 2 CH₃COO, 1 of the surface's own O has changed site. That state's energy includes this, on which the methods can differ much.", "With 2 CH₃COO, the Hf atom has moved 5.9 Å from its place in the rebuilt surface."], "states": {"about": "All of these are r²SCAN+rVV10's, unless a key names another method. An atom's number is its place in the cell, and a bonded neighbour is any atom within about 1.3 times the sum of the covalent radii. A slab's gap and edges are those of the whole thin slab at its k-points, surface states and underside included, so they aren't the material's own. Where a molecule has no bound empty level, its LUMO is a state of its box. The dipole is the whole cell's, and is positive where its positive end is on top. Numbers differ from state to state. Positions are those of the reacting atom, its ligands and their bonded neighbours, or of the atoms around a vacancy, with the vacuum along +z.", "each": [{"state": "the starting surface", "formula": "Hf₃₆O₄₈F₄₈", "other_starts_relaxed_by_dft_lie_higher_by_eV": [0.22, 0.35, 0.62, 0.67, 0.68, 0.76, 0.77, 0.9, 1.19], "bonded_neighbours_Å": {"Hf112": "F127 1.88, F131 1.89, F95 1.89, F125 2.19, F130 2.20, F128 2.22"}, "bonds_that_tie_it_to_the_surface_Å": {"Hf112": [2.19, 2.2, 2.22]}, "bader_charges_e": {"Hf112": 2.85}, "gap_eV": {"r²SCAN+rVV10": 5.09, "HSE06-D3(BJ)": 6.27}, "band_edges_from_the_vacuum_eV": {"r²SCAN+rVV10": {"highest_filled": -9.91, "lowest_empty": -4.83}, "HSE06-D3(BJ)": {"highest_filled": -10.78, "lowest_empty": -4.51}}, "dipole_e_Å": -0.24, "positions_Å": "F95 0.26 -3.77 18.75; Hf112 -0.50 -2.18 18.07; F125 -1.22 -0.74 16.59; F127 -1.98 -1.86 19.19; F128 0.85 -2.43 16.33; F130 -1.84 -3.41 16.84; F131 0.70 -0.86 18.68"}, {"state": "the surface with 1 CH₃COO on its Hf atom and 1 F fewer", "formula": "Hf₃₆C₂H₃O₅₀F₄₇", "other_starts_relaxed_by_dft_lie_higher_by_eV": [0.32, 0.63, 0.63, 0.68, 0.75, 0.89, 1.62, 1.91, 1.91, 1.98], "bonded_neighbours_Å": {"Hf112": "F100 1.88, F129 1.88, F131 2.05, F124 2.19, F127 2.19, O135 2.06"}, "bonds_that_tie_it_to_the_surface_Å": {"Hf112": [2.05, 2.19, 2.19]}, "ligands'_bonds_to_metal_atoms_Å": ["CH₃COO: O132–Hf98 2.62, O132–Hf107 2.22, O135–Hf112 2.06"], "rise_from_its_starting_place_Å": -0.07, "bader_charges_e": {"Hf112": 2.85, "O132": -1.29, "O135": -1.26, "sum over the ligands": -0.63}, "gap_eV": {"r²SCAN+rVV10": 5.05, "HSE06-D3(BJ)": 6.23}, "dipole_e_Å": 0.15}, {"state": "the surface with 2 CH₃COO on its Hf atom and 2 F fewer", "formula": "Hf₃₆C₄H₆O₅₂F₄₆", "other_starts_relaxed_by_dft_lie_higher_by_eV": [0.21, 0.27, 0.45, 0.51, 0.58, 0.64, 1.89, 1.98, 2.05, 2.06], "bonded_neighbours_Å": {"Hf111": "F129 1.88, F124 1.90, F127 2.12, F118 2.18, O131 2.07, O141 2.08"}, "bonds_that_tie_it_to_the_surface_Å": {"Hf111": [2.12, 2.18]}, "ligands'_bonds_to_metal_atoms_Å": ["CH₃COO: O131–Hf111 2.07, O134–Hf102 2.08", "CH₃COO: O138–Hf104 2.10, O141–Hf111 2.08"], "rise_from_its_starting_place_Å": -0.26, "bader_charges_e": {"Hf111": 2.85, "O131": -1.29, "O134": -1.28, "O138": -1.28, "O141": -1.28, "sum over the ligands": -1.28}, "gap_eV": {"r²SCAN+rVV10": 5.07, "HSE06-D3(BJ)": 6.32}, "band_edges_from_the_vacuum_eV": {"r²SCAN+rVV10": {"highest_filled": -8.52, "lowest_empty": -3.45}, "HSE06-D3(BJ)": {"highest_filled": -9.45, "lowest_empty": -3.14}}, "dipole_e_Å": 0.75, "positions_Å": "Hf102 4.51 3.41 14.68; Hf104 -1.29 6.91 14.65; Hf111 1.06 3.53 17.81; F118 0.80 2.45 15.93; F124 1.66 4.52 19.32; F127 1.94 4.78 16.35; F129 -0.07 2.22 18.57; O131 2.90 2.58 17.87; C132 4.16 2.70 17.77; C133 5.03 2.29 18.89; O134 4.68 3.22 16.74; H135 5.16 3.17 19.54; H136 4.56 1.50 19.47; H137 6.01 1.99 18.51; O138 -0.66 6.97 16.65; C139 -0.49 6.22 17.66; C140 -0.39 6.87 18.99; O141 -0.43 4.96 17.54; H142 -1.34 7.38 19.18; H143 0.38 7.65 18.94; H144 -0.16 6.16 19.77"}, {"state": "CH₃COOH", "formula": "C₂H₄O₂", "bonded_neighbours_Å": {"H1": "O2 0.97"}, "bader_charges_e": {"H1": 0.59, "O5": -1.23}}, {"state": "HF", "formula": "HF", "bonded_neighbours_Å": {"H1": "F2 0.92"}, "bader_charges_e": {"H1": 0.72, "F2": -0.72}}, {"state": "the surface without its Hf atom and 4 F", "formula": "Hf₃₅O₄₈F₄₄", "other_starts_relaxed_by_dft_lie_higher_by_eV": [0.29, 0.32, 0.35, 0.35, 0.69, 0.93, 1.0, 1.0, 1.02, 1.18], "bonded_neighbours_Å": {"F124": "Hf105 1.89", "F126": "Hf111 1.89", "F121": "Hf103 1.89", "Hf105": "F124 1.89, F100 2.22, O93 2.11, O110 2.14, O88 2.18, O86 2.21, O80 2.23", "F123": "Hf106 1.90", "Hf112": "F127 1.87, F116 2.10, F99 2.22, F113 2.43, O85 2.05, O110 2.12, O88 2.14", "Hf106": "F123 1.90, F119 2.18, O89 2.10, O108 2.12, O85 2.14, O91 2.23, O79 2.27"}, "gap_eV": {"r²SCAN+rVV10": 5.04, "HSE06-D3(BJ)": 6.23}, "dipole_e_Å": -0.01, "positions_Å": "Hf105 -3.50 9.35 14.50; Hf106 2.61 13.06 14.53; Hf112 -0.61 10.79 15.18; F121 -6.46 10.78 16.63; F123 2.82 12.85 16.41; F124 -3.72 9.42 16.38; F126 -7.11 7.24 16.94"}, {"state": "HfF₂(CH₃COO)₂", "formula": "HfC₄H₆O₄F₂", "other_starts_relaxed_by_dft_lie_higher_by_eV": [0.1], "bonded_neighbours_Å": {"Hf1": "F3 1.90, F2 1.90, O4 2.13, O11 2.13, O14 2.24, O7 2.24, C12 2.55, C5 2.55"}, "bader_charges_e": {"Hf1": 2.78, "F2": -0.7, "F3": -0.7, "O4": -1.25, "O7": -1.25, "O11": -1.25, "O14": -1.25}, "homo_lumo_gap_eV": {"r²SCAN+rVV10": 5.9, "HSE06-D3(BJ)": 7.28}, "positions_Å": "Hf1 8.25 7.91 9.60; F2 9.95 7.08 9.41; F3 7.06 6.48 9.23; O4 7.84 8.00 11.68; C5 8.52 9.09 11.84; C6 8.59 9.71 13.19; O7 9.08 9.58 10.83; H8 9.29 10.54 13.19; H9 8.87 8.96 13.93; H10 7.59 10.07 13.46; O11 8.37 9.07 7.82; C12 7.31 9.74 8.09; C13 6.85 10.81 7.17; O14 6.69 9.46 9.16; H15 7.59 11.62 7.18; H16 6.83 10.42 6.15; H17 5.88 11.19 7.47"}, {"state": "HfF₄", "formula": "HfF₄", "bonded_neighbours_Å": {"Hf1": "F5 1.89, F2 1.89, F4 1.89, F3 1.89"}, "bader_charges_e": {"Hf1": 2.78, "F5": -0.69}}]}, "notes_on_the_results": {"doubts": ["In the surface with 1 CH₃COO on its Hf atom and 1 F fewer, 5 atoms that lay over 6 Å from the site have moved by over 0.9 Å, so its energy includes a wider rearrangement, and may depend on the cell.", "In the surface with 2 CH₃COO on its Hf atom and 2 F fewer, 5 atoms that lay over 6 Å from the site have moved by over 0.9 Å, so its energy includes a wider rearrangement, and may depend on the cell."]}, "run_times": ["r²SCAN+rVV10 relaxation in our DFT code, with the learned potential PET-MAD choosing the steps, 48 runs (127 to 144 atoms): 49 to 392 s each on 16 vCPUs (AMD EPYC, AMD EPYC 9755, Intel Xeon).", "r²SCAN+rVV10 single point in our DFT code, with a search for lower electronic states, 48 runs (127 to 144 atoms): 107 to 516 s each on 16 vCPUs (AMD EPYC, AMD EPYC 9755, Intel Xeon, Intel Xeon 6975P-C, Intel Xeon Platinum 8488C).", "search for low forms with the learned potential PET-MAD and D3(BJ), 12 runs (127 to 144 atoms): 1,109 to 7,821 s each on 16 vCPUs (AMD EPYC, Intel Xeon).", "search for low forms with the learned potential PET-MAD and D3(BJ), 2 runs (132 atoms): 2,645 to 3,143 s each on 32 vCPUs (AMD EPYC).", "rev-vdW-DF2 single point in our DFT code, with a search for lower electronic states, 5 runs (127 to 144 atoms): 71 to 224 s each on 16 vCPUs (AMD EPYC, AMD EPYC 9755).", "RPBE single point in our DFT code, with a search for lower electronic states, 5 runs (127 to 144 atoms): 51 to 165 s each on 16 vCPUs (AMD EPYC, AMD EPYC 9755).", "HSE06-D3(BJ) single point in our DFT code, with a search for lower electronic states, 5 runs (127 to 144 atoms): 23 to 27 s each on one H100.", "ωB97M-V single point in our DFT code, with a search for lower electronic states, 5 runs (127 to 144 atoms): 56 to 72 s each on one H100.", "search for a molecule's low forms with the learned potential OrbMol-v2, 4 runs (2 to 17 atoms): 14 to 44 s each on 8 vCPUs (AMD EPYC, Intel Xeon).", "r²SCAN+rVV10 relaxation of a molecule in our DFT code, with the learned potential OrbMol-v2 choosing the steps, 5 runs (2 to 17 atoms): 12 to 113 s each on 16 vCPUs (AMD EPYC, Intel Xeon).", "r²SCAN+rVV10 single point of a molecule in our DFT code, with a search for lower electronic states, 3 runs (2 to 8 atoms): 32 to 57 s each on 8 vCPUs (AMD EPYC).", "rev-vdW-DF2 single point of a molecule in our DFT code, with a search for lower electronic states, 3 runs (2 to 8 atoms): 18 to 25 s each on 8 vCPUs (AMD EPYC).", "RPBE single point of a molecule in our DFT code, with a search for lower electronic states, 3 runs (2 to 8 atoms): 9 to 12 s each on 8 vCPUs (AMD EPYC).", "HSE06-D3(BJ) single point of a molecule in our DFT code, with a search for lower electronic states, 2 runs (2 to 8 atoms): 19 to 28 s each on 8 vCPUs (AMD EPYC).", "ωB97M-V single point of a molecule in our DFT code, with a search for lower electronic states, 2 runs (2 to 8 atoms): 66 to 117 s each on 8 vCPUs (AMD EPYC).", "r²SCAN+rVV10 single point of a molecule in our DFT code, with a search for lower electronic states, 2 runs (17 atoms): 72 to 92 s each on 16 vCPUs (AMD EPYC, Intel Xeon).", "rev-vdW-DF2 single point of a molecule in our DFT code, with a search for lower electronic states (17 atoms): 73 s on 16 vCPUs (Intel Xeon).", "RPBE single point of a molecule in our DFT code, with a search for lower electronic states (17 atoms): 60 s on 16 vCPUs (Intel Xeon).", "HSE06-D3(BJ) single point of a molecule in our DFT code, with a search for lower electronic states (17 atoms): 133 s on 16 vCPUs (Intel Xeon).", "ωB97M-V single point of a molecule in our DFT code, with a search for lower electronic states (17 atoms): 251 s on 16 vCPUs (AMD EPYC).", "HSE06-D3(BJ) single point of a molecule in our DFT code, with a search for lower electronic states (5 atoms): 11 s on one H200.", "ωB97M-V single point of a molecule in our DFT code, with a search for lower electronic states (5 atoms): 17 s on one H100."]}